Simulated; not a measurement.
{"formula": "ZrCr2CP", "space_group": "Cmcm", "property": "Bader charges", "method": {"name": "r²SCAN, with Bader's analysis of the density", "program": "our DFT code", "known_error": "In our tests on over 100 crystals, our DFT code's and VASP's mean charges of an element differed by 0.01 e in the median, and by about 0.3 e at most, in perchlorates, where our DFT code's match a calculation with all the electrons."}, "notes": ["Sites are numbered by element in the order of the structure's list, and are given only where an element's atoms differ by 0.05 e or more.", "A range is over the atoms of one site, which the magnetic order or its distortion makes unlike.", "A Bader charge is not an oxidation state: in a salt it's usually smaller, and in an alloy it also counts how the atoms share the space.", "Our own script averages the atoms' charges, and gives any maximum of the density on a bond between two like atoms of a non-metal or metalloid to those atoms.", "Electrons between the atoms, as in an electride, count as an atom's unless the density has a maximum there.", "The remaining notes are on the crystal's structure and ground state.", "r²SCAN puts the magnetic metals Cr, Fe and Co too low in energy beside many of their compounds, so one that has been made can seem unstable, most of all where that element is among its competing phases.", "r²SCAN can give a metal moments that are too large, or that the real one lacks, and can choose the wrong order."], "caution": "The crystal's structure or ground state is in some doubt; see the notes after the results.", "structure": {"cell": {"a": 3.513, "b": 10.516, "c": 6.847}, "sites": [["Zr", "4c", 0, 0.4612, 0.25], ["Cr", "8f", 0, 0.1724, 0.0609], ["C", "4a", 0, 0, 0], ["P", "4c", 0, 0.7398, 0.25]], "relaxed_in": "r²SCAN", "starting_structure": "a calculated one from the Alexandria database"}, "values": {"mean_charges_e": {"Zr": 1.86, "Cr": 0.71, "C": -1.78, "P": -1.51}, "charges_of_unlike_sites_e": {"C": {"from": -1.81, "to": -1.74}}, "mean_basin_volumes_Å3": {"Zr": 13.0, "Cr": 10.1, "C": 13.1, "P": 17.1}}, "ground_state": {"method": "r²SCAN", "program": "our DFT code", "energy_above_hull_meV_per_atom": 43, "magnetic_order": "ferrimagnetic"}, "notes_on_the_results": {"notes": ["The remaining notes are on the crystal's structure and ground state.", "In its magnetic order, a distortion strains the crystal by up to 0.2% and shifts atoms by up to 0.05 Å, which is averaged out in the structure that is given."]}, "run_times": {"this_property": ["Our DFT code, r²SCAN single point with Bader charges (10 atoms, 800 k-points, spin-polarised): 2.1 min on 16 vCPUs (AMD EPYC)."]}}